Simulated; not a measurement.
{"formula": "La2BiO5", "space_group": "P2_1/c", "property": "Seebeck coefficient against doping and temperature", "of": {"carriers": "electrons"}, "method": {"name": "Boltzmann equation at a constant relaxation time, on r²SCAN's bands with spin–orbit coupling", "program": "The DFT code and BoltzTraP2 26.3.1", "known_error": "In our tests on six undoped semimetals at 300 K, it had the wrong sign in four, and missed the measured coefficients by 9 to 177 μV/K. In later tests with the DFT code on ScAs and WSi₂, whose bands overlap by over 1 eV, it had the right signs, and missed their small coefficients by up to 7 μV/K. In our tests on 18 doped crystals with gaps under 1 eV in r²SCAN, it missed 76 measured coefficients by 24 μV/K in the median, and nine in ten by under 100. Our checks add no k-points between the lines that a note describes, so a value can occasionally be off by several times what they show, above all where many bands cross near an edge, as in a supercell."}, "notes": ["Each mass is that of one parabolic band with as many electrons and the same conductivity or Seebeck coefficient. Those are of the electrons alone, and count the undoped crystal's own among them.", "While one sign of carrier conducts, the coefficient depends on how the relaxation time changes with energy, and not on its length. The second set of values has scattering in proportion to the density of states, which in doped crystals missed measurements by more, nearly always falling short, and sometimes had the wrong sign.", "Doping only moves the Fermi level in the static crystal's bands, which is crude at 10²¹ per cm³. Phonon drag and polarons are left out, and whether the crystal can be so doped or so heated isn't calculated."], "caution": "Some of these results are doubtful; see the notes after them.", "values": {"net_doping_per_cm3": [1e+18, 1e+19, 1e+20, 1e+21], "seebeck_coefficient_microvolt_per_K": {"300 K": [-12, -36, -134, -45], "600 K": [-5, -9, -48, -73], "900 K": [-2, -4, -18, -68]}, "seebeck_coefficient_with_scattering_by_density_of_states_microvolt_per_K": {"300 K": [13, 4, -39, -23], "600 K": [14, 13, 0, -32], "900 K": [12, 11, 6, -29]}, "seebeck_coefficient_by_axis_microvolt_per_K": {"best conducting": {"300 K": [-27, -51, -138, -44], "600 K": [-26, -30, -65, -70], "900 K": [-24, -25, -38, -69]}, "second": {"300 K": [55, 28, -120, -58], "600 K": [69, 65, 17, -89], "900 K": [67, 65, 48, -69]}, "third": {"300 K": [71, 55, -59, null], "600 K": [99, 97, 73, null], "900 K": [87, 87, 82, null]}}, "conductivity_over_relaxation_time_1e18_per_ohm_m_s": {"300 K": [2.8, 2.8, 4.8, 22], "600 K": [7.5, 7.5, 7.9, 19], "900 K": [12, 12, 12, 17]}, "conductivity_over_relaxation_time_by_axis_1e18_per_ohm_m_s": {"best conducting": {"300 K": [6.8, 7.0, 12, 56], "600 K": [18, 18, 19, 47], "900 K": [27, 27, 27, 43]}, "second": {"300 K": [1.3, 1.3, 1.8, 9.3], "600 K": [4.2, 4.2, 4.0, 8.5], "900 K": [7.4, 7.3, 7.1, 8.8]}, "third": {"300 K": [0.25, 0.24, 0.28, null], "600 K": [0.59, 0.58, 0.52, null], "900 K": [0.84, 0.83, 0.78, null]}}, "undoped_seebeck_coefficient_microvolt_per_K": {"300 K": -9, "600 K": -5, "900 K": -2}, "undoped_seebeck_coefficient_with_scattering_by_density_of_states_microvolt_per_K": {"300 K": 14, "600 K": 14, "900 K": 12}, "undoped_seebeck_coefficient_by_axis_microvolt_per_K": {"best conducting": {"300 K": -24, "600 K": -26, "900 K": -24}, "second": {"300 K": 57, "600 K": 70, "900 K": 67}, "third": {"300 K": 73, "600 K": 100, "900 K": 87}}, "undoped_conductivity_over_relaxation_time_1e18_per_ohm_m_s": {"300 K": 2.8, "600 K": 7.5, "900 K": 12}, "undoped_conductivity_over_relaxation_time_by_axis_1e18_per_ohm_m_s": {"best conducting": {"300 K": 6.8, "600 K": 18, "900 K": 27}, "second": {"300 K": 1.3, "600 K": 4.2, "900 K": 7.4}, "third": {"300 K": 0.25, "600 K": 0.59, "900 K": 0.84}}, "undoped_carriers_of_each_sign_per_cm3": {"300 K": 2.9e+19, "600 K": 1.3e+20, "900 K": 2.9e+20}, "fermi_level_above_the_conduction_band_bottom_eV": {"300 K": [-0.01, 0.0, 0.03, 0.14], "600 K": [-0.02, -0.01, 0.01, 0.13], "900 K": [-0.02, -0.02, 0.0, 0.11]}, "conductivity_mass_in_electron_masses": {"300 K": [0.59, 0.59, 0.67, 1.3], "600 K": [1.0, 1.0, 1.1, 1.5], "900 K": [1.5, 1.5, 1.5, 1.9]}, "seebeck_mass_in_electron_masses": {"300 K": [1.6, 1.6, 1.7, 1.5], "600 K": [1.7, 1.7, 1.7, 1.4], "900 K": [1.5, 1.5, 1.5, 1.3]}, "highest_power_factor_over_relaxation_time_1e10_W_per_m_K2_s": {"300 K": 11, "600 K": 12, "900 K": 8.0}, "doping_at_that_power_factor_per_cm3": {"300 K": 3e+20, "600 K": 6e+20, "900 K": 1e+21}, "seebeck_coefficient_at_that_power_factor_microvolt_per_K": {"300 K": -112, "600 K": -93, "900 K": -68}, "gap_of_these_bands_eV": 0.01}, "structure": {"cell": {"a": 9.864, "b": 7.71, "c": 7.077, "beta": 106.83}, "sites": [["La", "4e", 0.0169, 0.1279, 0.24], ["La", "4e", 0.3573, 0.1294, 0.051], ["Bi", "4e", 0.3197, 0.6078, 0.0621], ["O", "4e", 0.0993, 0.626, 0.984], ["O", "4e", 0.1082, 0.1159, 0.9406], ["O", "4e", 0.2825, 0.1, 0.3512], ["O", "4e", 0.3287, 0.6787, 0.3731], ["O", "4e", 0.4472, 0.1052, 0.7547]], "relaxed_in": "r²SCAN", "starting_structure": "a calculated one from the Alexandria database"}, "ground_state": {"method": "r²SCAN", "program": "dft", "energy_above_hull_meV_per_atom": 82, "magnetic_order": "none"}, "notes_on_the_results": {"notes": ["The undoped crystal's own electrons and holes change the coefficient by 10 μV/K or more up to 10²⁰ per cm³ at 300 K, up to 10²⁰ at 600 K and up to 10²¹ at 900 K, and the second set's often at heavier doping and lower temperature too. Those values hang on the gap, and on giving electrons and holes the same relaxation time. r²SCAN usually makes a gap too narrow. HSE06 gives these bands a gap of 0.11 eV.", "The bands have a gap of 0.01 eV, against a gap or overlap of under 0.05 eV without spin–orbit coupling. A narrow gap or an overlap can change much with the method, and these results with it. r²SCAN puts empty f bands too low and filled ones too high, so these results would be unreliable if the narrow f bands of La lay near a band edge, which this calculation doesn't tell.", "Within 0.3 eV of their bottom, the conduction bands have minima at a point near k = (0.31, 0, 0.32) (2 valleys) and at the zone-boundary point k = (0, 0.5, 0.5) (one valley, 0.19 eV higher). Here k is in the reciprocal axes of the conventional cell. Valleys with a barrier of under 15 meV between them count as one. Where two bands cross, the interpolation can make the crossing look like a valley.", "The sums count the calculated bands' states within 1.2 eV of the band edges, with BoltzTraP2's limit on the Fermi function's argument (fd._FD_XMAX) set to 60. For the second set, our script finds the mean squared velocity at each energy in bins of 0.005 meV, on up to eight randomly shifted k-meshes.", "BoltzTraP2 interpolated the bands from 706 k-points that symmetry leaves distinct, and misses further points near the edges by about 1 meV. The crystal's lattice planes lie up to 9.4 Å apart, so each k-point near a band edge was put on a line of 12 across the zone, at right angles to those planes. As a check, the sums were repeated with lines of half as many, and with a Fourier series that is smoother from one line to the next, and on a coarser mesh of the interpolated bands, each time with other random shifts. That changes the given tables of Seebeck coefficients and conductivities by 5% or less, with a coefficient's size taken as at least 86 μV/K and at most 500. Any that it changes by over 5%, or doesn't give, is null, as is an axis's coefficient wherever its conductivity is. So is any mass or power factor that rests on one, or itself changes by over 10%, or whose best doping isn't settled.", "If the real crystal has a gap, even HSE06 may leave it too narrow or closed, since the structure was relaxed without one, which can move the bonds that set it.", "The undoped values hang on the gap, and the coefficient above all on the assumption that electrons and holes have the same relaxation time. At 300, 600 and 900 K the two sets disagree even in its sign, so the bands alone don't settle it.", "The values without an axis are for grains of all orientations side by side. In so low a symmetry the axes are the conductivity's principal ones, which are found anew at each doping and temperature. It can conduct under 5% as well along the third as it does at best, so the coefficient there is of little use, and a few carriers of the other sign can set it.", "The highest power factor is sought among the dopings of 10¹⁷ to 10²¹ per cm³ that give the coefficient the carriers' own sign, and leave the Fermi level within 0.5 eV of the gap. At 900 K it is still rising at one of those limits. At 600 and 900 K its coefficient is under 100 μV/K in size, so the carriers' own conduction of heat would leave a poor thermoelectric.", "The remaining notes are on the crystal's structure and ground state.", "The ground state's bands, in r²SCAN, touch or overlap only slightly, and that functional can close a real gap."]}, "run_times": {"this_property": ["r²SCAN+SOC single point with band energies, 5 runs (32 atoms, 120 k-points): from 5.1 min (bands at 26 k-points) to 8.2 min (bands at 132 k-points) on 16 vCPUs (Intel Xeon), summing to 31 min.", "r²SCAN+SOC single point with band energies, 2 runs (32 atoms, 120 k-points): 9.6 min (bands at 113 k-points) and 17 min (bands at 114 k-points) on 16 vCPUs (Intel Xeon).", "BoltzTraP2, band interpolation and Boltzmann transport, 4 runs (32 atoms, 4 bands): from 10 s to 22 s (both of those: 706 irreducible k-points) on 4 vCPUs (AMD EPYC), summing to 64 s.", "BoltzTraP2, band interpolation and search for valleys (32 atoms, 4 bands, 485 irreducible k-points): 5 s on 4 vCPUs (AMD EPYC).", "Together these used 16 vCPU-hours."]}}